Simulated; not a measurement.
{"formula": "AgZnPO4", "space_group": "P2_1", "property": "point defect", "of": {"defect": "Al on Zn's site", "site": ["Zn", "2a", 0.0555, 0.6927, 0.6689]}, "method": {"name": "r²SCAN supercell at one k-point, searched from several starting structures in PBEsol, corrected for its size, and set against HSE06's band edges", "program": "VASP 6.6.1, with our DFT code for the band edges and the permittivity, and pydefect 0.10.1 for the correction"}, "notes": ["Charges from +1 to −1 were calculated, in a supercell of 56 atoms whose images lie 9.7 Å apart. There, at one mean-value k-point, away from Γ, VASP relaxed eleven defect structures with PBEsol, and then, with r²SCAN, the best at each charge that the defect held. A relaxation stops, often at its first step in the second functional, once it is predicted to gain under 4 meV more in the first or 8 meV in the second, and that gain is counted. One that runs out of steps may have up to 50 meV left. The size correction (after Kumagai and Oba) uses a static permittivity of 8.0 to 8.6 by axis. Of two sites it is on the one that is lowest at a charge of +1, by 0.17 eV in PBEsol. Its other charges were started only there, and on another site its levels may differ.", "Only the nearest neighbours are listed, so longer bonds may be left out.", "The remaining notes are on the crystal's structure and ground state.", "r²SCAN puts Cu's and Ag's filled d levels too high, so such a compound's gap is typically 0.8 to 1.5 eV too narrow, and can close."], "caution": "Some of these results are doubtful; see the notes after them.", "structure": {"cell": {"a": 5.009, "b": 8.322, "c": 8.889, "beta": 90.42}, "sites": [["Ag", "2a", 0.0392, 0, -0.0018], ["Ag", "2a", 0.459, 0.0055, 0.5073], ["Zn", "2a", 0.0555, 0.6927, 0.6689], ["Zn", "2a", 0.4785, 0.6879, 0.171], ["P", "2a", 0.0211, 0.3098, 0.6652], ["P", "2a", 0.4368, 0.2979, 0.1655], ["O", "2a", 0.1574, 0.7789, 0.474], ["O", "2a", 0.1641, 0.8195, 0.1967], ["O", "2a", 0.1734, 0.4703, 0.6519], ["O", "2a", 0.2301, 0.1745, 0.6821], ["O", "2a", 0.2565, 0.798, 0.8266], ["O", "2a", 0.3243, 0.2101, 0.3039], ["O", "2a", 0.3289, 0.4717, 0.163], ["O", "2a", 0.3403, 0.2139, 0.0199]], "relaxed_in": "r²SCAN", "starting_structure": "a calculated one from the Alexandria database"}, "values": {"stable_charges": null, "transition_levels": null, "formation_energy_with_fermi_level_at_valence_band_top_eV": null, "formation_energy_with_fermi_level_in_mid_gap_eV": null}, "ground_state": {"method": "r²SCAN", "program": "our DFT code", "energy_above_hull_meV_per_atom": 9, "magnetic_order": "none"}, "notes_on_the_results": {"notes": ["The band edges are HSE06's, by our DFT code, 3.9 eV apart. Aligned by the mean electrostatic potential, HSE06's valence-band top lies 0.95 eV below r²SCAN's, and its conduction-band bottom 0.48 eV above r²SCAN's, whose gap is 2.46 eV with the supercell's settings. Unless it is said below, a deep level stays put while those edges move, so its depth changes by that edge's shift.", "The defect's levels aren't settled, since at a charge of −1 the whole cell rearranged. Started from the same rearrangement, the perfect supercell gains nothing that matters in PBEsol, so the rearrangement is the defect's own, and reaches too far for this cell.", "The study goes on without counting those runs of the defect, so none of the numbers below is settled. That leaves no calculated state at a charge of −1, though one there may be stable. It may lie far lower, so any formation energy below may be far too high, and any charge beyond those that were calculated is a guess. As the Fermi level rises through the gap, the defect's charge goes from +1 to 0. (+1/0) is shallow: no deeper state of its electron was found, and a hydrogen-like model with a calculated band mass of 0.44 free-electron masses binds it by roughly 0.086 eV.", "At a charge of +1, it has 4 O at 1.75 Å, where Zn had 4 O at 1.94 Å.", "Formation energy, not settled: 0.68 eV with the Fermi level in mid-gap (−1.27 eV at the valence-band top and 2.54 eV at the conduction-band bottom), with chemical potentials, counted from the elements at 0 K, of −7.32 eV for Al and −2.66 eV for Zn, in equilibrium with elemental Ag, solid Ag₃PO₄ (structure by analogy), solid Zn₃(PO₄)₂ from the Materials Project, solid Zn₂P₂O₇ from the Materials Project and solid AgAlP₂O₇ (structure by analogy). By these energies the crystal can't form from O₂ at 1000 K and 1 bar (−1.10 eV for O), so the growth that needs the least of that gas is taken, whether or not it is the best. Where the energy is below zero, the defect would form until it had moved the Fermi level.", "At a charge of −1 at least one starting structure didn't settle, or rearranged the whole cell, and is left out. At a charge of −1 the extra electrons spread widely from each of the search's usual starting structures that settled in PBEsol, whose conduction band lies too low. So four distorted starting structures were relaxed again at a k-point where that band lies 1.07 eV higher. The lowest structure that kept those electrons localised is the best at that charge back at the usual k-point, but its distortion reaches too far for this cell. A DX centre isn't ruled out.", "These further numbers aren't settled. A state at a charge of −1 isn't counted, since the whole cell rearranged. If it is counted, then by r²SCAN's own states, at +1 and −1, (+1/−1) lies 0.26 eV below the conduction-band bottom.", "The remaining notes are on the crystal's structure and ground state.", "The crystal lies 9 meV per atom above another structure of this formula, a measured one (COD 2228075) in space group P2_1/c."], "on_the_method": {"known_error": "Twenty donors' levels were 0.15 eV from measured ones on average, but the seven deeper than 0.1 eV were 0.4 off and the worst 1.4; formation energies were 0.5 eV off for Schottky and Frenkel pairs, nearly all in halides, and a like calculation of neutral oxygen vacancies was 0.8 eV off."}}, "run_times": {"this_property": ["Our DFT code, r²SCAN single point (28 atoms, 24 k-points): 37 s on 4 vCPUs (Intel Xeon).", "Our DFT code, HSE06 single point with band energies (28 atoms, 45 k-points, bands at 4 k-points): 10 min on 16 vCPUs (Intel Xeon).", "Our DFT code, r²SCAN single point with band energies (28 atoms, 54 k-points, bands at 4 k-points): 16 s on 16 vCPUs (Intel Xeon).", "Our DFT code, r²SCAN DFPT Γ-point phonons, permittivity and Born charges with their ground state (28 atoms, 54 k-points, further k-points of its own for the field's response): 5.4 min on 16 vCPUs (Intel Xeon).", "pydefect, finite-size charge corrections, 12 runs: 2 to 3 s each on 4 vCPUs, summing to 25 s.", "Its runs, timed or not, include those on the perfect crystal, and any on an element, but not those behind its hull of competing phases."]}}